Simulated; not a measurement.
{"formula": "Eu3Ga8", "space_group": "Immm", "property": "relaxed structure and formation energy", "method": {"name": "r²SCAN", "program": "dft", "known_error": "On alloys and other crystals with few anions or none in our tests, it missed measured formation enthalpies by 0.05 eV per atom and volumes by 1.5% on average. Its competing phases and elements may have used one too. Put on one zero, their energies agreed within 0.13 meV per atom in nine of ten, but about one magnetic run in fifty ended in another state."}, "notes": ["A learned potential took the relaxation's first steps, and DFT finished it. No distortion of lower symmetry was looked for, except any that an order of spins or orbitals brings, so the crystal may be unstable against one.", "The hull is built from a list of measured and predicted phases of these elements, in the same method. Most of those were relaxed by a learned potential and then loosely by DFT, which in a few left the potential's cell as it was.", "The states at the Fermi level are averaged over about 0.1 eV.", "A label such as Eu1 counts that element's sites, in the structure's order.", "Our list of phases has no other structure of this formula, so none was compared.", "r²SCAN puts Eu's filled 4f levels too high, which narrows the gap of a compound of divalent Eu or closes it, and its volume can be 5% too small.", "r²SCAN can choose the wrong magnetic order in a metal."], "caution": "Some of these results are doubtful; see the notes after them.", "structure": {"cell": {"a": 4.295, "b": 4.416, "c": 25.427}, "sites": [["Eu", "2a", 0, 0, 0], ["Eu", "4j", 0.5, 0, 0.1479], ["Ga", "4i", 0, 0, 0.2494], ["Ga", "4i", 0, 0, 0.4514], ["Ga", "4j", 0.5, 0, 0.3074], ["Ga", "4j", 0.5, 0, 0.4049]], "relaxed_in": "r²SCAN", "before_relaxation": {"source": "a measured one from the Crystallography Open Database", "space_group": "Immm", "cell": {"a": 4.375, "b": 4.408, "c": 25.85}, "sites": [["Eu", "2a", 0, 0, 0], ["Eu", "4j", 0.5, 0, 0.148], ["Ga", "4i", 0, 0, 0.254], ["Ga", "4i", 0, 0, 0.448], ["Ga", "4j", 0.5, 0, 0.307], ["Ga", "4j", 0.5, 0, 0.403]]}}, "values": {"formation_energy_eV_per_atom": -0.585, "energy_above_hull_meV_per_atom": 0, "cohesive_energy_eV_per_atom": 3.25, "band_gap_eV": 0.0, "states_at_fermi_level_per_eV_per_atom": 0.59, "unenhanced_sommerfeld_coefficient_mJ_per_K2_per_mol_of_atoms": 1.39, "density_g_per_cm3": 6.98, "volume_Å3_per_atom": 21.92, "magnetic_order": "ferromagnetic", "kind_of_order_is_decided_in_this_method": false, "net_moment_μB_per_formula_unit": 21.03, "dimensions_of_bonding": 3, "is_polar": false, "nearest_neighbours_Å": {"Ga–Ga": 2.45, "Eu–Ga": 3.27}, "neighbours": {"Eu1": "12 Ga (4 at 3.27 and 8 at 3.32 Å)", "Eu2": "14 Ga at 3.28 to 3.42 Å", "Ga1": "8 Ga (2 at 2.61, 2 at 2.64 and 4 at 3.08 Å) and 4 Eu (2 at 3.36 and 2 at 3.42 Å) [distorted cuboctahedron]", "Ga2": "3 Ga (2 at 2.45 and 1 at 2.47 Å) and 6 Eu (4 at 3.32 and 2 at 3.35 Å)", "Ga3": "5 Ga (1 at 2.48, 2 at 2.61 and 2 at 2.64 Å) and 4 Eu at 3.28 Å", "Ga4": "3 Ga (2 at 2.45 and 1 at 2.48 Å) and 6 Eu (2 at 3.27 and 4 at 3.36 Å)"}, "lowest_mixture_of_other_formulas": [{"formula": "EuGa2", "space_group": "P6/mmm", "share_of_atoms": 0.545, "formation_energy_eV_per_atom": -0.638, "structure_is_from": "the Materials Project"}, {"formula": "EuGa4", "space_group": "I4/mmm", "share_of_atoms": 0.455, "formation_energy_eV_per_atom": -0.504, "structure_is_from": "the Materials Project"}], "energy_above_that_mixture_meV_per_atom": -8}, "measured": ["Measured at an unlisted temperature: a = 4.375 Å, b = 4.408 Å and c = 25.850 Å (Journal of the Less-Common Metals 109, 117, 1985; COD 1524783). The relaxed volume is 3.3% smaller. In the measured cell, the relaxed fractional coordinates put every atom within 0.12 Å of its measured place.", "Measured: volume 22.66 Å³/atom (diffraction).", "Measured: volume 22.65 Å³/atom (diffraction)."], "notes_on_the_results": {"notes": ["The formation energy is relative to distorted bcc Eu (antiferromagnetic in r²SCAN) and α-Ga.", "The relaxed crystal is itself among the listed phases, one from the Materials Project, and the Materials Project or the COD lists a sample in its space group.", "The magnetic order is undecided, since the lowest states are too close to rank with confidence."]}, "run_times": {"relaxation_and_ground_state": ["r²SCAN single point (11 atoms, 49 k-points, spin-polarised): 32 s on 4 vCPUs (AMD EPYC).", "r²SCAN single point, 13 runs (spin-polarised): from 13 s (11 atoms, 200 k-points, light settings) to 42 s (22 atoms, 200 k-points) on 16 vCPUs (AMD EPYC), summing to 5.1 min.", "r²SCAN relaxation, 4 runs (spin-polarised): from 26 s (11 atoms, 144 k-points, 7 steps) to 78 s (22 atoms, 200 k-points, 5 steps) on 16 vCPUs (AMD EPYC), summing to 3.2 min.", "r²SCAN single point with band energies (11 atoms, 400 k-points, bands at 171 k-points, spin-polarised): 36 s on 16 vCPUs (AMD EPYC).", "Together these used 2.4 vCPU-hours."]}}